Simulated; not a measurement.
{"formula": "Ag2MnGeSe4", "space_group": "Pmn2_1", "property": "refractive index and optical absorption", "method": {"name": "r²SCAN+rVV10 by independent particles, moved to HSE06's gap, without excitons, local fields, phonons or spin–orbit coupling", "program": "dft", "known_error": "We have no test on magnets, and in our tests on 54 other crystals with direct gaps over 1.2 eV, it missed the refractive index measured below the gap by 3% on average."}, "notes": ["In a magnet one shift for all transitions is crude, and those within an ion's own shell, which colour many such crystals, are missing.", "The onsets share the error of HSE06's gap. In our tests on eight chalcogenides of divalent manganese, HSE06 missed the measured gap by 0.3 eV on average, and was about 1 eV too narrow in the one oxide.", "The remaining notes are on the crystal's structure and ground state.", "Without a U, the gap in r²SCAN+rVV10 of a compound with moments on an open d shell can be several times too narrow.", "r²SCAN+rVV10 can choose the wrong magnetic order, or give one to a crystal that really has none."], "caution": "Some of these results are doubtful; see the notes after them.", "values": {"refractive_index_at_long_wavelengths": 2.7, "electronic_permittivity": 7.3, "refractive_index_at_589_nm": 2.98, "refractive_index_at_589_nm_by_polarisation": {"along a": 2.69, "along b": 3.17, "along c": 3.07}, "birefringence_at_long_wavelengths": 0.095, "birefringence_at_589_nm": 0.483, "abbe_number": null, "onset_of_direct_absorption_at_1_per_μm_eV": 1.46, "onset_above_band_gap_eV": 0.1, "onset_of_direct_absorption_at_10_per_μm_eV": 2.19, "direct_absorption_at_589_nm_per_μm": 7.9, "efficiency_of_an_ideal_solar_cell_0.5_μm_thick_by_direct_absorption_percent": 30.1}, "structure": {"cell": {"a": 7.997, "b": 7.3, "c": 6.848}, "sites": [["Ag", "4b", 0.2604, 0.1837, 0], ["Mn", "2a", 0, 0.6494, 0.0327], ["Ge", "2a", 0, 0.3285, 0.5226], ["Se", "2a", 0, 0.3347, 0.1767], ["Se", "2a", 0, 0.6238, 0.6628], ["Se", "4b", 0.2417, 0.1625, 0.6229]], "relaxed_in": "r²SCAN+rVV10", "starting_structure": "a calculated one from the Materials Project"}, "ground_state": {"method": "r²SCAN+rVV10", "program": "dft", "energy_above_hull_meV_per_atom": 21, "magnetic_order": "antiferromagnetic"}, "notes_on_the_results": {"notes": ["Every transition is moved up by 0.61 eV, which makes the least direct gap 1.36 eV, as in HSE06. That is also its band gap.", "The transition across r²SCAN+rVV10's least direct gap is allowed: its Kane energy 2|p|²/m is 1.23 eV, as a mean over polarisations (3.7 along a, 0.00 along b and 0.02 along c).", "Some polarisation reaches 1 per μm at 1.37 eV, and at 1.66 eV all of them do, a spread of 0.29 eV. By axis, it is first reached at 1.37 eV along a, 1.66 eV along b and 1.57 eV along c.", "Up to 8 eV, the mean ε₂, smoothed by 0.1 eV, has peaks of 7.5 at 4.9 eV and 7.5 at 7.1 eV.", "Light of 589 nm lies above the direct gap, so the index there is the real part of a complex one, which we haven't tested and which can change fast with the wavelength. The mean index doesn't rise from 656 nm to 486, where it is 3.00 and 2.95, so it has no Abbe number.", "Sunlight (AM1.5G) offers 34.4 mA/cm² above the band gap of 1.36 eV, of which a film 500 nm thick on a mirror, with no reflection at its front, absorbs 30.8. With only the radiative loss of a perfect absorber with that gap, a film's efficiency would be 30.1%.", "The order of its spins splits polarisations that the given structure makes alike, so the spread of the onsets is unsure, and the birefringence may owe something to that order."]}, "run_times": {"this_property": ["HSE06 single point with band energies (32 atoms, 8 k-points, bands at 4 k-points, spin-polarised): 2.1 min on 32 vCPUs (AMD EPYC).", "r²SCAN+rVV10 single point with independent-particle optics (32 atoms, 54 k-points, 427 bands, k·p interpolation between the k-points, spin-polarised): 4.6 min on 16 vCPUs (AMD EPYC).", "r²SCAN+rVV10 single point with independent-particle optics (32 atoms, 54 k-points, 1 k-point for the optics, 68 empty bands, spin-polarised): 3.2 min on 16 vCPUs (AMD EPYC).", "Together these used 3.2 vCPU-hours."]}}